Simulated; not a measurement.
{"formula": "C6H4N4O2Zn", "space_group": "P2_12_12_1", "property": "effective masses", "method": {"name": "r²SCAN+rVV10 without spin–orbit coupling or phonons, as the bare bands' conductivity masses, averaged over each edge's carriers at 300 K", "program": "The DFT code and BoltzTraP2 26.3.1"}, "notes": ["A carrier's mass is the harmonic mean over directions.", "The distance to the next band is the least at one k-point, among the states within 0.1 eV of the edge.", "A density-of-states mass gives the effective density of states at 300 K, and can lie under the conductivity mass where a band isn't parabolic.", "Coordinates of k are in the reciprocal axes of the conventional cell.", "The remaining notes are on the crystal's structure and ground state.", "r²SCAN makes azides too stable beside N₂. So an azide can seem stable though the real one would release energy by giving off N₂.", "The gap in r²SCAN+rVV10 is typically 20 to 30% too narrow, by our tests."], "caution": "Some of these results are doubtful; see the notes after them.", "structure": {"cell": {"a": 5.832, "b": 10.124, "c": 12.516}, "sites": [["Zn", "4a", 0.194, 0.1732, 0.012], ["C", "4a", 0.0279, 0.5434, 0.0147], ["C", "4a", 0.0579, 0.6461, 0.6872], ["C", "4a", 0.0556, 0.6113, 0.8037], ["C", "4a", 0.0985, 0.0177, 0.659], ["C", "4a", 0.1876, 0.6372, 0.9838], ["C", "4a", 0.2033, 0.671, 0.8765], ["O", "4a", 0.0882, 0.0889, 0.8713], ["O", "4a", 0.201, 0.7311, 0.6574], ["N", "4a", 0.1266, 0.6889, 0.4275], ["N", "4a", 0.1111, 0.9837, 0.5559], ["N", "4a", 0.1512, 0.6777, 0.3321], ["N", "4a", 0.1788, 0.6652, 0.2423], ["H", "4a", 0.0106, 0.513, 0.0973], ["H", "4a", 0.2116, 0.9671, 0.714], ["H", "4a", 0.1723, 0.2575, 0.3484], ["H", "4a", 0.2021, 0.3191, 0.5436]], "relaxed_in": "r²SCAN+rVV10", "starting_structure": "a measured one from the Crystallography Open Database"}, "values": {"electron_mass_mₑ": 7.4, "electron_masses_by_direction_mₑ": {"along b": 4.3, "along c": 9.9, "along a": 14}, "electron_density_of_states_mass_mₑ": 8.4, "effective_density_of_conduction_states_at_300_K_per_cm3": 6.1e+20, "conduction_bottom_at": "near k = (0.33, 0, 0)", "distance_to_the_next_conduction_band_eV": 0.0, "hole_mass_mₑ": 10, "hole_masses_by_direction_mₑ": {"along a": 8.2, "along b": 12, "along c": 12}, "hole_density_of_states_mass_mₑ": 8.2, "effective_density_of_valence_states_at_300_K_per_cm3": 5.9e+20, "valence_top_at": "Γ", "distance_to_the_next_valence_band_eV": 0.0}, "ground_state": {"method": "r²SCAN+rVV10", "program": "dft", "energy_above_hull_meV_per_atom": 269, "magnetic_order": "none"}, "notes_on_the_results": {"notes": ["The remaining notes are on the crystal's structure and ground state.", "Its volume ends 7% smaller than in the measured structure from which it began."], "on_the_method": {"known_error": "We have no test on bands as narrow as its electrons' and holes', whose masses depend strongly on the functional, and whose real carriers often hop as small polarons."}}, "run_times": {"this_property": ["r²SCAN+rVV10 single point with band energies, 6 runs (68 atoms, 16 k-points): from 12 s (bands at 1 k-point) to 2.5 min (bands at 320 k-points) on 16 vCPUs (AMD EPYC), summing to 7.6 min.", "BoltzTraP2, band interpolation and Boltzmann transport (68 atoms, 12 bands, 161 irreducible k-points): 4 s on 4 vCPUs (AMD EPYC).", "Together these used 2.0 vCPU-hours."]}}